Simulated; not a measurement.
{"formula": "TlInTe2", "space_group": "I4/mcm", "property": "orbital make-up of the electronic states", "method": {"name": "r²SCAN+rVV10, with Löwdin's projections of the states", "program": "our DFT code", "known_error": "In our tests on 61 crystals, our DFT code and VASP agreed within 0.05 eV on a centre and 1 point on a share nine times in ten, but another choice of orbitals often changes a share by 10 to 60% of itself, and typically moves a centre by 0.1 eV, or by 0.3 for an early metal's d and 0.7 for a metal's p."}, "notes": ["Our DFT code projects the states on free atoms' orbitals, made orthogonal by Löwdin's method, and our own script averages over energy, so counts and shares are approximate.", "A shell's centre is the mean energy of the middle 80% of its filled states, over all its element's atoms, and its marks are the means around their 10% and 90% points. Its count includes its share of the bonds, so a formally empty shell has one too.", "Energies are from the valence-band top, and states are counted down to −17 eV. A shell may have gaps between its marks, so its centre is a mean and needn't be a level. Weight in a distant band can pull a mark far out, and the centre too.", "The shares of the highest filled and the lowest empty state are means over any states that are degenerate with them. Those within 0.3 eV can differ, since a flatter band nearby can outweigh that state.", "The rest of the states lies in shells that aren't named, such as most elements' outer s, or in no orbital, as between the atoms.", "These states are calculated without spin–orbit coupling, which would split In 5p, Te 5p and Tl 6p.", "The remaining notes are on the crystal's structure and ground state.", "Without spin–orbit coupling, a narrow gap in r²SCAN+rVV10 of a compound of Sb, Te, Hg or Tl can be too wide as well as too narrow."], "structure": {"cell": {"a": 8.524, "c": 7.22}, "sites": [["Tl", "4a", 0, 0, 0.25], ["In", "4b", 0, 0.5, 0.25], ["Te", "8h", 0.1803, 0.6803, 0]], "relaxed_in": "r²SCAN+rVV10", "starting_structure": "a measured one from the Crystallography Open Database"}, "values": {"filled_shells": {"Tl 6s": {"electrons_per_atom": 1.9, "centre_eV": -4.96, "lower_mark_eV": -6.4, "upper_mark_eV": -1.4}, "Tl 6p": {"electrons_per_atom": 1.1, "centre_eV": null, "lower_mark_eV": null, "upper_mark_eV": -1.3}, "In 5s": {"electrons_per_atom": 1.1, "centre_eV": -5.87, "lower_mark_eV": -11.3, "upper_mark_eV": -3.5}, "In 5p": {"electrons_per_atom": 1.7, "centre_eV": null, "lower_mark_eV": null, "upper_mark_eV": -1.5}, "Te 5s": {"electrons_per_atom": 1.7, "centre_eV": -10.75, "lower_mark_eV": -11.7, "upper_mark_eV": -6.9}, "Te 5p": {"electrons_per_atom": 4.3, "centre_eV": -2.18, "lower_mark_eV": -5.2, "upper_mark_eV": -0.9}}, "shares_within_0.3_eV_of_the_valence_band_top_percent": {"Te 5p": 69, "Tl 6s": 27, "Tl 6p": 2, "the rest": 1}, "shares_within_0.3_eV_of_the_conduction_band_bottom_percent": {"In 5s": 34, "Te 5p": 27, "Tl 6p": 26, "Te 5s": 6, "In 5p": 4, "the rest": 3}, "shares_of_the_highest_filled_state_percent": {"Te 5p": 70, "Tl 6s": 29, "the rest": 1}, "shares_of_the_lowest_empty_state_percent": {"In 5s": 42, "Te 5p": 26, "Tl 6p": 21, "Te 5s": 5, "In 5p": 3, "the rest": 3}}, "ground_state": {"method": "r²SCAN+rVV10", "program": "our DFT code", "energy_above_hull_meV_per_atom": 0, "magnetic_order": "none"}, "notes_on_the_results": {"notes": ["Part of Tl 6p lies far down, among the s bands, which pull its lower mark down to −11.1 eV, and can pull its centre too, which comes out at −3.96 eV, so neither is given as a value.", "Part of In 5p lies far down, among the s bands, which pull its lower mark down to −11.1 eV, and can pull its centre too, which comes out at −4.72 eV, so neither is given as a value."]}, "run_times": {"this_property": ["Our DFT code, r²SCAN+rVV10 single point with density of states (8 atoms, 6×6×6 k-mesh, 10×10×10 k-mesh for the density of states): 16 s on 16 vCPUs (AMD EPYC)."]}}